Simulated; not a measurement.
{"formula": "ScCoNiSn", "space_group": "F-43m", "property": "relaxed structure and formation energy", "method": {"name": "r²SCAN", "program": "dft", "known_error": "On magnetic metals in our tests, it missed measured formation enthalpies by 0.08 eV per atom and volumes by 2% on average. Its competing phases and elements may have used any of our builds. Put on one zero, their energies agreed within 0.13 meV per atom in nine of ten, but about one magnetic run in fifty ended in another state."}, "notes": ["A learned potential took the relaxation's first steps, and DFT finished it. No distortion of lower symmetry was looked for, except any that an order of spins or orbitals brings, so the crystal may be unstable against one.", "The values with spin–orbit coupling rest on a further run, with no atom moved and the spins started along c. All the others leave it out.", "The hull is built from a list of measured and predicted phases of these elements, in the same method. Most of those were relaxed by a learned potential and then loosely by DFT, which in a few left the potential's cell as it was.", "In our tests the cohesive energies of 22 transition metals missed by 0.4 eV per atom on average, and a compound carries its elements' errors in proportion.", "The states at the Fermi level are averaged over about 0.1 eV.", "Our list of phases has no other structure of this formula, so none was compared.", "The relaxed crystal is itself among the listed phases, one from the Materials Project.", "r²SCAN puts the magnetic metals Cr, Fe and Co too low in energy beside many of their compounds, so one that has been made can seem unstable, most of all where that element is among its competing phases. In our tests, the formation energies of CoSb, Co₂P, Zr₂Co, HfCo₂, FeGe, FeSi and Cr₃Si lay about 0.1 to 0.2 eV per atom above measured ones, but those of Pt's alloys with Cr or Fe (CrPt₃, FePt, FePt₃ and Fe₃Pt) lay about as far below. r²SCAN puts grey tin, the reference for Sn, about 0.1 eV per atom too far below white tin, the metal (against the real difference in Mehl et al., arXiv:2010.07168). So a metal's formation energy can be about 0.1 eV too high for each Sn atom, as our fit to measured intermetallics also finds, with a wide scatter. That changes its energy above the hull only where elemental Sn is a competing phase.", "r²SCAN can give a metal moments that are too large, or that the real one lacks, and can choose the wrong order."], "values": {"formation_energy_eV_per_atom": -0.466, "energy_above_hull_meV_per_atom": 22, "cohesive_energy_eV_per_atom": 4.63, "band_gap_eV": 0.0, "states_at_fermi_level_per_eV_per_atom": 0.23, "unenhanced_sommerfeld_coefficient_mJ_per_K2_per_mol_of_atoms": 0.54, "density_g_per_cm3": 7.69, "volume_Å3_per_atom": 15.2, "magnetic_order": "ferromagnetic", "kind_of_order_is_decided_in_this_method": true, "net_moment_μB_per_formula_unit": 1.97, "formation_energy_with_spin_orbit_eV_per_atom": -0.465, "band_gap_with_spin_orbit_eV": 0.0, "states_at_fermi_level_with_spin_orbit_per_eV_per_atom": 0.23, "dimensions_of_bonding": 3, "is_polar": false, "nearest_neighbours_Å": {"Co–Sn": 2.7, "Sc–Co": 2.7, "Sc–Ni": 2.7}, "neighbours": {"Sc": "4 Co at 2.70 Å, 4 Ni at 2.70 Å and 6 Sn at 3.12 Å", "Co": "4 Sc at 2.70 Å, 4 Sn at 2.70 Å and 6 Ni at 3.12 Å", "Ni": "4 Sc at 2.70 Å, 4 Sn at 2.70 Å and 6 Co at 3.12 Å", "Sn": "4 Co at 2.70 Å, 4 Ni at 2.70 Å and 6 Sc at 3.12 Å"}, "lowest_mixture_of_other_formulas": [{"formula": "Sc3Ni4Sn3", "space_group": "P3m1", "share_of_atoms": 0.625, "formation_energy_eV_per_atom": -0.634, "structure_is_from": "our own calculations"}, {"formula": "ScCo2Sn", "space_group": "Fm-3m", "share_of_atoms": 0.25, "formation_energy_eV_per_atom": -0.364, "structure_is_from": "the Materials Project"}, {"formula": "Co", "share_of_atoms": 0.125}], "energy_above_that_mixture_meV_per_atom": 22}, "structure": {"cell": {"a": 6.241}, "sites": [["Sc", "4a", 0, 0, 0], ["Co", "4c", 0.25, 0.25, 0.25], ["Ni", "4d", 0.75, 0.75, 0.75], ["Sn", "4b", 0.5, 0.5, 0.5]], "relaxed_in": "r²SCAN", "before_relaxation": {"source": "a calculated one from the Materials Project", "space_group": "F-43m", "cell": {"a": 6.243}, "sites": [["Sc", "4a", 0, 0, 0], ["Co", "4c", 0.25, 0.25, 0.25], ["Ni", "4d", 0.75, 0.75, 0.75], ["Sn", "4b", 0.5, 0.5, 0.5]]}}, "notes_on_the_results": {"notes": ["The formation energy is relative to hcp Sc (ferromagnetic in r²SCAN, unlike the real metal; the moments lower that metal by about 40 meV per Sc atom), ferromagnetic fcc Co (lower in r²SCAN than its usual form), ferromagnetic fcc Ni and grey Sn.", "Its electrons could fill whole bands, but these overlap the next by at least 1.18 eV."]}, "run_times": {"relaxation_and_ground_state": ["r²SCAN single point, 10 runs: from 3 s (4 atoms, 9×9×9 k-mesh, light settings) to 2.9 min (8 atoms, 720 k-points, spin-polarised) on 4 vCPUs, summing to 6.0 min.", "r²SCAN relaxation, 2 runs (spin-polarised, 4 steps): 10 s (4 atoms, 9×9×9 k-mesh) and 51 s (8 atoms, 720 k-points) on 4 vCPUs (Intel Xeon 6975P-C).", "r²SCAN relaxation (4 atoms, 15×15×15 k-mesh, spin-polarised, 4 steps): 11 s on 16 vCPUs (Intel Xeon).", "r²SCAN single point (4 atoms, 9×9×9 k-mesh, spin-polarised, light settings): 15 s on 4 vCPUs (AMD EPYC 7R43).", "r²SCAN single point with band energies (4 atoms, 15×15×15 k-mesh, bands at 132 k-points, spin-polarised): 4 s on one H100 GPU.", "r²SCAN single point with band energies (4 atoms, 15×15×15 k-mesh, bands at 11 k-points, spin-polarised): 20 s on 4 vCPUs (Intel Xeon 6975P-C).", "r²SCAN single point with density of states (4 atoms, 13×13×13 k-mesh, spin-polarised): 17 s on 4 vCPUs (Intel Xeon 6975P-C).", "r²SCAN+SOC single point with density of states (4 atoms, 13×13×13 k-mesh): 4.8 min on 4 vCPUs (Intel Xeon 6975P-C).", "Together these used 54 vCPU-minutes and 4 s of an H100."]}}